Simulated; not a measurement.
{"fragment": "MoO2I2", "formula": "MoO2I2", "face": "Mo(110)", "about": "Part of a network of reactions for the thermal atomic layer deposition of Mo on itself. The slab was cut from the crystal at rev-vdW-DF2's lattice (a = 3.149 Å), and is 6.7 Å thick, with its lowest 50% of atoms held. In rev-vdW-DF2's tests of this slab with Cl, CO and an adatom, a finer k-mesh than the energies' moved an energy of adsorption by up to 0.03 eV (1.5%), a wider cell (where the site was the same) by 0.02 eV (0.8%), and more held layers by 0.02 eV (0.9%), where the percentages are of those energies' mean size. ", "method": "Plane-wave PAW DFT. rev-vdW-DF2 made the structures and vibrations, from starts that learned potentials proposed, and r²SCAN+rVV10, optB88-vdW and RPBE are single points on those structures. optB88-vdW is close kin to rev-vdW-DF2, so their agreement shows little, and RPBE has no dispersion, so it binds large fragments too weakly. A star marks what is adsorbed. Each fragment is alone in its cell on a clean face, where a film that grows is crowded and rough. Energies are electronic, with no zero-point energy unless they say so. The slab is Mo64, with its lowest 32 atoms held, in a cell of 1.12 nm² by 22.5 Å, with a dipole correction. Its k-mesh is 2×2 shifted for structures and 3×3 for energies, which are extrapolated from a Gaussian smearing of 0.2 eV. Each energy had a search for lower electronic states. rev-vdW-DF2's also tested for a magnet, and the other methods have spin only where it found one. Free molecules and solids were relaxed in rev-vdW-DF2 too, in cells and meshes of their own, and each method has one cutoff for them and the slab. Atoms count as bonded within 1.22 times the sum of their covalent radii plus 0.1 Å, and hollows of different stacking aren't told apart. Wavenumbers are with the slab held still, so by the reduced mass the stretch of a bond to one of its atoms is too low, by up to about half where that atom is much the lighter.", "search": "The learned potential PET-MAD relaxed 112 starts, which were made by bringing the free molecule down onto the face, and as that could put its centre on the slab, 72 more that were docked. It then tried 96 changes to the lowest. Another learned potential relaxed 144 more starts. DFT relaxed 5 of the proposed structures.", "known_errors": ["Against 9 binding energies of H, O and small molecules on Ru, Rh and Ir, derived from measurements, the mean absolute error was 0.33 eV (29% of the mean size) in rev-vdW-DF2, 0.49 (43%) in r²SCAN+rVV10, 0.33 (29%) in optB88-vdW and 0.29 (25%) in RPBE. In rev-vdW-DF2, all of them were too strong. RPBE's error is mostly that of NH₃ and two alkanes, which it binds too weakly or not at all. In rev-vdW-DF2, 7 differences between them of over 0.2 eV (0.61 on average) were 25% off, and 100% had the right sign. So rev-vdW-DF2 missed our pass mark (0.2 eV and 25%, with differences under 50% off and 85% right in sign). Trends between faces are barely tested. No measured case had a halogen, a precursor or a large ligand, or was on Mo or a compound.", "In all 26 whole reactions that were checked against tabulated enthalpies (of metal halides, carbonyls and RuO₄), all four methods put the way from the gaseous precursor to the film too far uphill, by a mean 1.6 to 1.9 eV a molecule (47% to 57% of the mean size). Their spread doesn't show this error, and how it's shared among the steps is unknown.", "A random 75 early fragments were searched again, about three times as hard and from another seed. In rev-vdW-DF2 that found a state over 0.1 eV lower (3% of a mean formation energy) in 6 of them, by at most 0.8 eV. The larger ones among them had had about 50 to 65 starts on PET-MAD, where later ones have 112."], "first_starts_that_became_something_else_on_PET-MAD": {"MoO2* + 2 I*": 51, "MoO2I* + I*": 50, "MoOI* + I* + O*": 6, "MoOI2* + O*": 2}, "adsorption_energy_eV": {"reaction": "MoO2I2(g) → MoO2I2*", "rev-vdW-DF2": -6.28, "r²SCAN+rVV10": -7.0, "optB88-vdW": -6.14, "RPBE": -4.01, "range": "2.99 eV, 51% of their mean size (0.86 eV without RPBE)", "signs": "agree"}, "formation_energy_eV": {"reaction": "Mo(solid) + 2 HI(g) + 2 H2O(g) → MoO2I2* + 3 H2(g)", "rev-vdW-DF2": -6.85, "r²SCAN+rVV10": -7.41, "optB88-vdW": -7.05, "RPBE": -4.84, "range": "2.57 eV, 39% of their mean size (0.56 eV without RPBE)", "signs": "agree"}, "desorption": {"about": "Whole, by detailed balance with an ideal gas, assuming that every collision sticks with no barrier, on 15 sites a nm². It may react sooner. The adsorbate's atoms vibrate harmonically on a rigid slab, with imaginary modes and those under 50 cm⁻¹ raised to that, which understates the entropy of what is loosely bound.", "°C": [200, 300, 400], "rev-vdW-DF2_zero_point_change_on_adsorbing_eV": 0.0, "free_energy_of_adsorption_at_10_Pa_eV": {"rev-vdW-DF2": [-4.8, -4.49, -4.2], "r²SCAN+rVV10": [-5.52, -5.22, -4.92], "optB88-vdW": [-4.66, -4.36, -4.06], "RPBE": [-2.53, -2.23, -1.93]}, "log10_rate_constant_per_s": {"rev-vdW-DF2": [-47.5, -36.0, -27.9], "r²SCAN+rVV10": [-55.2, -42.3, -33.3], "optB88-vdW": [-46.0, -34.7, -26.9], "RPBE": [-23.3, -16.0, -10.9], "range": [31.9, 26.3, 22.4], "range_without_RPBE": [9.2, 7.6, 6.4]}}, "in_rev-vdW-DF2": {"bonded": "Mo to 4 Mo; I to 4 Mo (×2); O to 3 Mo (×2)", "bonds_to_the_slab_Å": {"Mo1–Mo(s)": [2.5, 2.55, 2.83, 2.85], "I2–Mo(s)": [2.91, 2.92, 3.33, 3.36], "I3–Mo(s)": [2.91, 2.92, 3.32, 3.39], "O4–Mo(s)": [2.1, 2.15, 2.17], "O5–Mo(s)": [2.1, 2.14, 2.17]}, "own_bonds_Å": {"Mo1–I2": 2.87, "Mo1–I3": 2.86, "Mo1–O4": 2.14, "Mo1–O5": 2.14}, "bader_charge_e": -2.3, "bader_charges_e": {"Mo1": 0.7, "I2": -0.4, "I3": -0.39, "O4": -1.1, "O5": -1.1}, "work_function_eV": {"clean": 4.84, "with_it": 4.23}, "d_band_centre_of_the_bonded_atoms_when_clean_eV": -0.21, "largest_move_of_a_slab_atom_Å": 0.13, "wavenumbers_cm-1": "29 53 73 74 100 102 174 176 231 334 337 362 375 451 466", "poses_and_their_eV_above_it_on_the_structures_mesh": [["Mo to 4 Mo; I to 4 Mo (×2); O to 3 Mo (×2)", 0.0], ["Mo to 4 Mo; I to 3 Mo; I to 2 Mo; O to 2 Mo; O to 3 Mo", 0.12], ["Mo to 4 Mo; I to 3 Mo (×2); O to 3 Mo (×2)", 0.18], ["Mo to 4 Mo; I to 3 Mo; I to 2 Mo; O to 3 Mo (×2)", 0.33], ["Mo to 4 Mo; I to 3 Mo; I to 2 Mo; O to 2 Mo; O to 3 Mo", 0.47]], "structure_Å": "Mo1 0.00 0.00 1.88; I2 2.80 0.13 2.52; I3 -0.79 2.68 2.52; O4 0.36 -2.06 1.42; O5 -2.07 -0.33 1.42; Mo(s) 1.85 -1.22 0.12; Mo(s) 1.00 1.43 0.03; Mo(s) -0.91 -1.27 -0.06; Mo(s) -1.78 1.35 0.12; Mo(s) 4.64 -1.22 0.06; Mo(s) 3.68 1.38 0.04; Mo(s) 0.06 3.94 0.04; Mo(s) -2.71 3.98 0.05; Mo(s) 0.11 -3.76 0.10; Mo(s) -3.59 -1.14 0.10"}, "run_times": ["a search for a fragment's poses with the learned potential PET-MAD (69 atoms): 658 s on 16 vCPUs (AMD EPYC).", "relaxations with a learned potential, and not DFT (69 atoms): 44 s on one shared H100.", "rev-vdW-DF2 relaxation of a slab, 6 runs (64 to 69 atoms): 29 to 160 s each on 16 vCPUs (AMD EPYC).", "rev-vdW-DF2 single point on a slab, with a search for lower electronic states, 3 runs (64 to 69 atoms): 19 to 369 s each on 16 vCPUs (AMD EPYC).", "r²SCAN+rVV10 single point on a slab, with a search for lower electronic states, 2 runs (64 to 69 atoms): 123 to 169 s each on 16 vCPUs (AMD EPYC).", "optB88-vdW single point on a slab, with a search for lower electronic states, 2 runs (64 to 69 atoms): 37 to 72 s each on 16 vCPUs (AMD EPYC).", "RPBE single point on a slab, with a search for lower electronic states, 2 runs (64 to 69 atoms): 32 to 49 s each on 16 vCPUs (AMD EPYC).", "rev-vdW-DF2 force constants of an adsorbate by finite differences in the DFT code (69 atoms): 426 s on 16 vCPUs (AMD EPYC)."]}